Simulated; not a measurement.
{"formula": "C5H11F3N2", "space_group": "P-1", "property": "electric field gradients and quadrupole couplings", "method": {"name": "r²SCAN+rVV10", "program": "dft", "known_error": "In our tests on 74 crystals, 83 quadrupole couplings of various elements lay typically 10% from the measured ones, and within 25% four times in five, though small ones can be far off."}, "notes": ["The gradients are for atoms at rest. Vzz is the tensor's principal value of largest size. A coupling is the size of eQVzz/h, for the isotope's tabulated quadrupole moment Q (Stone, IAEA, INDC(NDS)-0833, 2021). A site's number counts its element's sites in the structure's order.", "Our tests had no ²H, and no ¹⁴N in a molecule. Where water or a CH₃, NH₃ or NH₄ group turns, a measured coupling is an average, and can be far smaller.", "The remaining notes are on the crystal's structure and ground state.", "In a crystal of molecules, the gap in r²SCAN+rVV10 was typically 35 to 45% narrower than by G₀W₀ in our tests."], "caution": "The crystal's structure or ground state is in some doubt; see the notes after the results.", "structure": {"cell": {"a": 6.925, "b": 8, "c": 8.05, "alpha": 101.41, "beta": 112.71, "gamma": 112.95}, "sites": [["C", "2i", 0.0025, 0.1189, 0.2251], ["C", "2i", 0.1731, 0.3738, 0.5547], ["C", "2i", 0.2358, 0.4914, 0.3426], ["C", "2i", 0.3472, 0.6488, 0.5162], ["C", "2i", 0.404, 0.6894, 0.8531], ["H", "2i", 0.0971, 0.9812, 0.7258], ["H", "2i", 0.1064, 0.7721, 0.1538], ["H", "2i", 0.1209, 0.8932, 0.917], ["H", "2i", 0.1362, 0.0843, 0.2155], ["H", "2i", 0.1106, 0.2735, 0.6188], ["H", "2i", 0.2184, 0.483, 0.2017], ["H", "2i", 0.2745, 0.6173, 0.8967], ["H", "2i", 0.4348, 0.8371, 0.869], ["H", "2i", 0.4512, 0.8068, 0.5593], ["H", "2i", 0.4229, 0.2992, 0.0558], ["H", "2i", 0.457, 0.0884, 0.6746], ["N", "2i", 0.129, 0.3221, 0.3703], ["N", "2i", 0.3055, 0.5722, 0.6458], ["F", "2i", 0.0713, 0.311, 0.8877], ["F", "2i", 0.331, 0.8817, 0.1903], ["F", "2i", 0.2933, 0.0579, 0.5722]], "relaxed_in": "r²SCAN+rVV10", "starting_structure": "a measured one from the Crystallography Open Database"}, "values": {"sites": {"C1": {"Vzz_1e21_V_per_m2": 4.34, "asymmetry": 0.12}, "C2": {"Vzz_1e21_V_per_m2": -2.15, "asymmetry": 0.16}, "C3": {"Vzz_1e21_V_per_m2": -2.6, "asymmetry": 0.45}, "C4": {"Vzz_1e21_V_per_m2": -2.78, "asymmetry": 0.36}, "C5": {"Vzz_1e21_V_per_m2": 4.27, "asymmetry": 0.1}, "H1": {"Vzz_1e21_V_per_m2": 2.69, "asymmetry": 0.09, "isotope": "2H", "quadrupole_coupling_size_MHz": 0.186, "highest_NQR_line_MHz": 0.144}, "H2": {"Vzz_1e21_V_per_m2": 1.77, "asymmetry": 0.03, "isotope": "2H", "quadrupole_coupling_size_MHz": 0.122, "highest_NQR_line_MHz": 0.092}, "H3": {"Vzz_1e21_V_per_m2": 2.63, "asymmetry": 0.09, "isotope": "2H", "quadrupole_coupling_size_MHz": 0.182, "highest_NQR_line_MHz": 0.14}, "H4": {"Vzz_1e21_V_per_m2": 2.74, "asymmetry": 0.09, "isotope": "2H", "quadrupole_coupling_size_MHz": 0.189, "highest_NQR_line_MHz": 0.146}, "H5": {"Vzz_1e21_V_per_m2": 2.77, "asymmetry": 0.1, "isotope": "2H", "quadrupole_coupling_size_MHz": 0.192, "highest_NQR_line_MHz": 0.148}, "H6": {"Vzz_1e21_V_per_m2": 2.8, "asymmetry": 0.09, "isotope": "2H", "quadrupole_coupling_size_MHz": 0.194, "highest_NQR_line_MHz": 0.149}, "H7": {"Vzz_1e21_V_per_m2": 2.72, "asymmetry": 0.08, "isotope": "2H", "quadrupole_coupling_size_MHz": 0.188, "highest_NQR_line_MHz": 0.144}, "H8": {"Vzz_1e21_V_per_m2": 2.75, "asymmetry": 0.09, "isotope": "2H", "quadrupole_coupling_size_MHz": 0.19, "highest_NQR_line_MHz": 0.147}, "H9": {"Vzz_1e21_V_per_m2": 2.83, "asymmetry": 0.09, "isotope": "2H", "quadrupole_coupling_size_MHz": 0.196, "highest_NQR_line_MHz": 0.151}, "H10": {"Vzz_1e21_V_per_m2": 2.63, "asymmetry": 0.08, "isotope": "2H", "quadrupole_coupling_size_MHz": 0.182, "highest_NQR_line_MHz": 0.14}, "H11": {"Vzz_1e21_V_per_m2": 1.93, "asymmetry": 0.02, "isotope": "2H", "quadrupole_coupling_size_MHz": 0.134, "highest_NQR_line_MHz": 0.101}, "N1": {"Vzz_1e21_V_per_m2": -3.98, "asymmetry": 0.08, "Vzz_axis": "at 87° to its shortest bond (to C)", "isotope": "14N", "quadrupole_coupling_size_MHz": 1.97, "highest_NQR_line_MHz": 1.52}, "N2": {"Vzz_1e21_V_per_m2": -4.13, "asymmetry": 0.03, "Vzz_axis": "at 88° to its shortest bond (to C)", "isotope": "14N", "quadrupole_coupling_size_MHz": 2.04, "highest_NQR_line_MHz": 1.55}, "F1": {"Vzz_1e21_V_per_m2": 16.1, "asymmetry": 0.02}, "F2": {"Vzz_1e21_V_per_m2": 8.01, "asymmetry": 0.48}, "F3": {"Vzz_1e21_V_per_m2": 16.6, "asymmetry": 0.01}}}, "ground_state": {"method": "r²SCAN+rVV10", "program": "dft", "energy_above_hull_meV_per_atom": 186, "magnetic_order": "none"}, "notes_on_the_results": {"notes": ["By Löwdin's projections, N1's p orbital along the axis of Vzz holds 1.42 electrons, and the two across it 1.20 each on average; N2's p orbital along the axis of Vzz holds 1.43 electrons, and the two across it 1.20 each on average. These counts move charge from anions to cations, so they compare only between sites with like neighbours, and to about 0.03 electron. In our tests such counts followed large changes of a gradient, but not always those of about 10%.", "The remaining notes are on the crystal's structure and ground state.", "The crystal's relaxation moved far from the starting structure.", "Its volume ends 8% smaller than in the measured structure from which it began. The calculation leaves out thermal and zero-point expansion."]}, "run_times": {"this_property": ["r²SCAN+rVV10 single point with electric field gradients (42 atoms, 120 k-points): 30 s on 16 vCPUs (Intel Xeon).", "r²SCAN+rVV10 single point (42 atoms, 120 k-points): 26 s on 16 vCPUs (Intel Xeon).", "Together these used 15 vCPU-minutes."]}}